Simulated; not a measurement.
{"material": "amorphous SiO₂/largely crystalline HfO₂ with an oxide layer of 75% Li and 25% W", "family": "dipole layers between amorphous silica and largely crystalline hafnia", "design": {"dopant": "Li", "codopant": "W", "share": 25}, "added_cations_1e14_per_cm2": {"Li": 5.44, "W": 1.81}, "method": "Learned potentials made this structure. NEP89 quenched the two films, and PET-MAD relaxed them, and then, with every mass set to 25 u, melted the middle of the stack at 5000 K, held it at 3200 K for 4.5 ps, cooled it to 1400 K in 9 ps and then to 100 K, and relaxed it. r²SCAN at 500 eV (PAW, Γ point, dipole correction) then relaxed it for up to 12 steps, towards 0.12 eV/Å. Atoms tagged 0 stayed where the potentials put them, and those tagged 2 moved as one body. The undoped stacks' and crystalline oxides' values were calculated beforehand in the DFT code, with the same PAW files. A threshold shift is the vacuum step of a blank, which is the same stack with a layer of HfO₂, less this stack's.", "check_against_measurements": "This method missed its check: for six elements, differences between mean shifts were 0.32 V off, where 0.25 was allowed and predicting no change gives 0.44. That supports a large change's direction, and not its size. The other quantities are unchecked. No measured shift was compared for Li. No measured shift was compared for W.", "limits": "There is no silicon channel, gate metal or fixed charge, and the layer was put at the interface by hand. The potentials have no explicit long-range electrostatics. PET-MAD's energies favour large dipoles more than r²SCAN's do, so it probably exaggerates differences between layers. The slab's free faces can set its gap. The melt's height is fixed by an assumed volume for each oxide, which the added thickness mostly repeats.", "note": "This is one small glass. Its step scatters from glass to glass by 0.6 to 1.2 V, depending on the layer, so only the mean of many is a prediction. A state's shares are as the DFT code divides it among the atoms, and another division would give other shares.", "zero_of_the_shifts": "The blank only adds HfO₂ to HfO₂, which should shift nothing, yet its vacuum step lies 0.26 ± 0.05 V from that of the stack with no layer, for an unknown cause. So the zero of these shifts is unsure by about that much, and those from the blank were mostly more negative than the measured ones.", "threshold_shift_of_all_cells_V": {"mean": -0.741, "standard_error": 0.079, "cells": 127, "mean_from_the_stack_with_no_layer": -0.474}, "r2SCAN": {"vacuum_step_hafnia_less_silica_eV": -1.101, "slab_gap_eV": 3.22, "highest_filled_state_shares": {"Si": 0.0, "O": 0.95, "Hf": 0.04, "W": 0.0, "Li": 0.01}, "lowest_empty_state_shares": {"Si": 0.0, "O": 0.36, "Hf": 0.05, "W": 0.58, "Li": 0.01}, "threshold_shift_V": -0.303, "largest_force_left_eV_per_angstrom": 0.085, "dopants": {"Li": {"effective_coordination_number": 3.38, "oxygen_bond_angstrom": 1.989, "share_of_its_oxygens_on_Si": 0.16, "share_of_its_oxygens_on_Hf": 0.79}, "W": {"effective_coordination_number": 4.85, "oxygen_bond_angstrom": 1.852, "share_of_its_oxygens_on_Si": 0.0, "share_of_its_oxygens_on_Hf": 0.8}}, "Si_O_Si_bridges": 46, "oxygens_on_one_Si": 4, "O_O_bonds": 0}, "structure_from_the_learned_potentials": {"cell_angstrom": [10.5, 10.5, 28.0], "elements": "Si O Si O O Si Si O Si O O O O Si O Si O O O O Si O Si O O Si Si Si O O O O Si O O Si O O O Si O O O Si O Si O O O O O O O Si Si O O O O O O O Si Si Si O Si O O Si O O O Hf O O O Hf Hf O Hf O O O O O O O O O O Hf O O O Hf O O O Hf O O O O O Hf O O O Hf O Hf O Hf Hf O Hf O O O O O Hf Hf O Hf Hf O O O Hf O Hf Hf O O Hf O O O Hf O Hf Hf W O O Li Li O O O Li Li O O O O Li W Li", "tags": "00001100011011111111101000011110101011010100110101001100111000000000110012211121221212212221111111212211222122122122121112221111221221122122211111111111111111111", "positions_angstrom": [[4.75, 7.036, 8.536], [2.42, 5.132, 5.79], [0.911, 1.338, 6.055], [9.968, 1.146, 5.286], [8.296, 0.551, 11.852], [7.244, 5.577, 9.209], [4.015, 5.354, 6.167], [6.361, 6.863, 8.746], [9.177, 10.267, 5.719], [10.118, 7.522, 9.562], [5.626, 0.784, 11.749], [8.077, 5.046, 7.888], [2.111, 3.153, 12.816], [4.281, 0.593, 10.855], [6.266, 4.577, 10.061], [0.496, 8.099, 12.422], [2.627, 4.243, 10.383], [10.247, 6.661, 12.045], [4.57, 0.659, 9.267], [1.938, 8.893, 9.424], [1.631, 4.81, 9.251], [4.184, 5.686, 7.776], [2.955, 8.415, 10.613], [8.884, 2.545, 8.0], [4.571, 6.675, 5.379], [6.017, 2.934, 6.142], [1.333, 4.062, 6.383], [7.05, 1.389, 11.276], [1.992, 7.896, 11.809], [6.736, 5.28, 12.738], [3.71, 9.666, 11.257], [9.097, 10.41, 7.359], [0.868, 2.162, 13.318], [2.568, 8.235, 5.398], [3.217, 1.752, 11.103], [8.727, 3.839, 7.027], [10.274, 9.348, 11.681], [7.037, 1.323, 9.65], [7.56, 3.459, 5.938], [9.846, 6.228, 10.511], [10.188, 4.301, 6.39], [7.179, 2.9, 11.877], [1.618, 2.688, 5.549], [0.97, 7.788, 8.751], [1.804, 6.369, 8.816], [9.822, 0.348, 11.322], [4.386, 8.223, 7.475], [10.341, 3.254, 13.9], [6.209, 0.022, 7.394], [9.821, 0.646, 9.745], [0.701, 8.116, 7.217], [10.209, 9.089, 5.198], [0.31, 1.417, 11.988], [3.167, 3.29, 11.578], [6.171, 10.5, 5.764], [0.667, 1.459, 7.654], [8.284, 5.974, 10.383], [4.654, 3.776, 11.976], [4.062, 7.39, 9.979], [5.818, 1.536, 5.303], [7.659, 10.104, 5.188], [1.819, 3.884, 7.905], [4.148, 8.184, 5.853], [5.887, 1.155, 8.504], [1.2, 8.951, 5.912], [4.926, 4.071, 5.75], [9.696, 1.158, 8.245], [5.078, 9.391, 5.263], [0.155, 4.894, 10.006], [6.191, 4.222, 11.669], [1.77, 10.483, 5.924], [5.759, 2.565, 7.713], [1.48, 7.85, 19.102], [4.296, 2.537, 22.387], [0.296, 9.54, 20.799], [6.456, 4.31, 19.06], [9.318, 4.27, 18.985], [5.404, 9.54, 18.557], [6.962, 7.786, 21.284], [4.198, 7.893, 19.085], [4.299, 6.035, 22.386], [3.153, 0.787, 22.809], [2.717, 5.729, 13.092], [5.595, 7.785, 22.757], [9.105, 5.99, 17.108], [0.298, 6.039, 20.799], [5.547, 9.539, 20.8], [1.184, 5.928, 17.254], [0.343, 4.286, 22.754], [8.072, 2.536, 20.996], [8.075, 6.037, 20.994], [2.855, 7.854, 17.502], [6.724, 7.752, 19.02], [1.197, 1.018, 14.43], [7.483, 7.593, 15.259], [5.371, 6.181, 18.717], [7.825, 4.406, 15.292], [1.327, 0.819, 19.187], [8.403, 4.287, 22.807], [10.361, 6.016, 18.775], [5.544, 2.538, 20.8], [3.155, 7.788, 22.808], [9.421, 0.61, 18.56], [2.551, 7.263, 15.523], [0.293, 2.536, 20.796], [9.548, 2.536, 22.383], [3.152, 4.287, 22.811], [2.484, 4.558, 15.56], [5.594, 4.286, 22.756], [9.551, 9.536, 22.387], [6.751, 0.784, 19.144], [9.547, 6.036, 22.384], [0.346, 0.788, 22.756], [6.641, 5.877, 14.684], [1.711, 4.287, 21.283], [2.825, 9.538, 20.997], [5.401, 2.333, 18.696], [5.547, 6.036, 20.799], [9.224, 0.542, 15.577], [6.986, 9.621, 17.122], [1.301, 2.775, 17.105], [8.405, 0.789, 22.811], [4.298, 9.537, 22.386], [6.961, 0.787, 21.285], [1.572, 9.65, 17.025], [0.321, 9.89, 15.369], [7.992, 7.74, 17.234], [9.181, 2.684, 17.117], [2.822, 2.538, 20.998], [2.825, 6.036, 20.997], [7.888, 4.279, 17.339], [5.595, 0.788, 22.758], [1.711, 0.786, 21.282], [0.161, 9.439, 18.651], [3.82, 3.418, 17.933], [8.073, 9.537, 21.003], [1.713, 7.787, 21.282], [6.642, 2.457, 17.113], [8.404, 7.784, 22.81], [0.345, 7.788, 22.755], [6.96, 4.287, 21.282], [9.378, 7.816, 18.978], [8.018, 0.906, 17.168], [0.029, 2.478, 18.71], [3.585, 6.114, 14.548], [6.52, 6.021, 17.059], [9.787, 8.696, 16.712], [0.05, 6.806, 15.877], [2.554, 0.777, 17.76], [3.644, 5.887, 17.678], [4.882, 4.896, 15.018], [4.266, 0.714, 18.463], [5.705, 8.676, 15.427], [1.056, 4.732, 13.245], [4.414, 8.928, 16.849], [4.93, 7.281, 14.177], [0.405, 8.372, 14.012], [1.431, 4.281, 19.142], [8.488, 3.534, 13.741], [2.358, 4.33, 17.326], [10.308, 2.428, 15.633]]}, "structure_after_r2SCAN": {"cell_angstrom": [10.5, 10.5, 28.0], "elements": "Si O Si O O Si Si O Si O O O O Si O Si O O O O Si O Si O O Si Si Si O O O O Si O O Si O O O Si O O O Si O Si O O O O O O O Si Si O O O O O O O Si Si Si O Si O O Si O O O Hf O O O Hf Hf O Hf O O O O O O O O O O Hf O O O Hf O O O Hf O O O O O Hf O O O Hf O Hf O Hf Hf O Hf O O O O O Hf Hf O Hf Hf O O O Hf O Hf Hf O O Hf O O O Hf O Hf Hf W O O Li Li O O O Li Li O O O O Li W Li", "tags": "00001100011011111111101000011110101011010100110101001100111000000000110012211121221212212221111111212211222122122122121112221111221221122122211111111111111111111", "positions_angstrom": [[4.75, 7.036, 8.536], [2.42, 5.132, 5.79], [0.911, 1.338, 6.055], [9.968, 1.146, 5.286], [8.282, 0.567, 11.853], [7.234, 5.569, 9.196], [4.015, 5.354, 6.167], [6.361, 6.863, 8.746], [9.177, 10.267, 5.719], [10.102, 7.514, 9.528], [5.611, 0.812, 11.736], [8.077, 5.046, 7.888], [2.134, 3.132, 12.818], [4.267, 0.601, 10.845], [6.242, 4.561, 10.012], [0.456, 8.101, 12.39], [2.614, 4.244, 10.368], [10.208, 6.685, 11.999], [4.569, 0.652, 9.258], [1.936, 8.899, 9.415], [1.616, 4.812, 9.246], [4.184, 5.686, 7.776], [2.946, 8.423, 10.611], [8.884, 2.545, 8.0], [4.571, 6.675, 5.379], [6.017, 2.934, 6.142], [1.333, 4.062, 6.383], [7.04, 1.404, 11.268], [1.964, 7.925, 11.8], [6.7, 5.324, 12.652], [3.706, 9.671, 11.257], [9.097, 10.41, 7.359], [0.848, 2.176, 13.246], [2.568, 8.235, 5.398], [3.199, 1.758, 11.069], [8.727, 3.839, 7.027], [10.261, 9.376, 11.673], [7.036, 1.328, 9.643], [7.56, 3.459, 5.938], [9.828, 6.222, 10.481], [10.188, 4.301, 6.39], [7.177, 2.923, 11.844], [1.618, 2.688, 5.549], [0.97, 7.788, 8.751], [1.804, 6.372, 8.818], [9.8, 0.364, 11.303], [4.386, 8.223, 7.475], [10.333, 3.269, 13.845], [6.209, 0.022, 7.394], [9.794, 0.618, 9.727], [0.701, 8.116, 7.217], [10.209, 9.089, 5.198], [0.286, 1.474, 11.9], [3.154, 3.294, 11.558], [6.171, 10.5, 5.764], [0.667, 1.459, 7.654], [8.267, 5.96, 10.37], [4.648, 3.766, 11.944], [4.053, 7.395, 9.974], [5.818, 1.536, 5.303], [7.659, 10.104, 5.188], [1.819, 3.884, 7.905], [4.148, 8.184, 5.853], [5.887, 1.155, 8.504], [1.2, 8.951, 5.912], [4.926, 4.071, 5.75], [9.696, 1.158, 8.245], [5.078, 9.391, 5.263], [0.127, 4.89, 9.959], [6.17, 4.227, 11.622], [1.77, 10.483, 5.924], [5.759, 2.565, 7.713], [1.372, 7.944, 18.937], [4.186, 2.652, 22.22], [0.185, 9.656, 20.631], [6.352, 4.425, 18.9], [9.239, 4.394, 18.832], [5.307, 9.65, 18.384], [6.852, 7.902, 21.117], [4.089, 8.007, 18.922], [4.188, 6.151, 22.218], [3.042, 0.903, 22.641], [2.738, 5.736, 12.943], [5.484, 7.901, 22.589], [9.016, 6.113, 16.971], [0.188, 6.154, 20.631], [5.436, 9.655, 20.633], [1.101, 6.068, 17.072], [0.233, 4.402, 22.586], [7.962, 2.652, 20.828], [7.964, 6.152, 20.826], [2.767, 7.956, 17.333], [6.616, 7.865, 18.865], [1.174, 1.003, 14.319], [7.445, 7.701, 15.114], [5.275, 6.294, 18.553], [7.797, 4.521, 15.17], [1.24, 0.94, 19.009], [8.292, 4.402, 22.639], [10.28, 6.157, 18.607], [5.433, 2.653, 20.632], [3.044, 7.903, 22.64], [9.325, 0.71, 18.421], [2.536, 7.364, 15.347], [0.182, 2.651, 20.628], [9.437, 2.651, 22.216], [3.041, 4.403, 22.644], [2.36, 4.667, 15.368], [5.483, 4.401, 22.589], [9.44, 9.651, 22.219], [6.652, 0.9, 18.972], [9.437, 6.151, 22.216], [0.236, 0.903, 22.588], [6.602, 5.98, 14.582], [1.6, 4.402, 21.115], [2.714, 9.653, 20.829], [5.291, 2.446, 18.518], [5.436, 6.152, 20.632], [9.162, 0.629, 15.462], [6.902, 9.73, 16.959], [1.195, 2.904, 16.928], [8.294, 0.904, 22.644], [4.188, 9.653, 22.218], [6.85, 0.902, 21.118], [1.497, 9.741, 16.874], [0.233, 9.943, 15.247], [7.893, 7.855, 17.105], [9.08, 2.781, 16.991], [2.711, 2.653, 20.83], [2.715, 6.151, 20.829], [7.815, 4.388, 17.218], [5.484, 0.904, 22.59], [1.6, 0.902, 21.114], [0.064, 9.545, 18.501], [3.718, 3.516, 17.734], [7.962, 9.653, 20.835], [1.602, 7.902, 21.115], [6.546, 2.568, 16.955], [8.293, 7.9, 22.643], [0.235, 7.904, 22.587], [6.85, 4.402, 21.115], [9.264, 7.935, 18.853], [7.918, 1.017, 17.036], [-0.057, 2.583, 18.548], [3.578, 6.226, 14.384], [6.44, 6.143, 16.906], [9.705, 8.784, 16.6], [-0.107, 6.941, 15.697], [2.46, 0.9, 17.564], [3.55, 5.98, 17.523], [4.831, 5.022, 14.961], [4.173, 0.816, 18.275], [5.669, 8.824, 15.222], [1.27, 4.625, 13.679], [4.363, 8.991, 16.675], [4.914, 7.372, 13.961], [0.323, 8.347, 13.979], [1.356, 4.408, 18.959], [8.494, 3.67, 13.62], [2.258, 4.453, 17.152], [10.187, 2.448, 15.526]]}, "run_times": ["melt and quench of 2 cells with the learned potential PET-MAD, 64 runs (161 atoms): 2,930 to 5,419 s each on 4 vCPUs (AMD EPYC, Intel Xeon).", "r²SCAN relaxation, 127 runs (161 atoms): 95 to 744 s each on 16 vCPUs (AMD EPYC, Intel Xeon).", "HSE06 single point, 4 runs (161 atoms): 447 to 603 s each on 16 vCPUs (AMD EPYC, Intel Xeon)."]}